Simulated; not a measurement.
{"formula": "InAl2As3", "space_group": "Cc", "property": "point defect", "of": {"defect": "As on Al's site", "site": ["Al", "4a", 0.0006, 0.4172, 1]}, "method": {"name": "HSE06 supercell at one k-point, with the atoms held where r²SCAN+rVV10 left them after a search in PBEsol, and corrected for its size", "program": "VASP 6.6.1, with our DFT code for the band gap and the permittivities, and pydefect 0.10.1 for the correction", "known_error": "This sort of defect wasn't checked systematically, but donors' levels deeper than 0.1 eV were 0.3 eV from measured ones on average, and anion vacancies' 0.5 eV."}, "notes": ["Charges from +2 to −2 were calculated, in a supercell of 48 atoms whose images lie 10.8 Å apart. There, at one mean-value k-point, away from Γ, VASP relaxed 19 defect structures with PBEsol, and then, with r²SCAN+rVV10, the best at each charge that the defect held. A relaxation stops, often at its first step in the second functional, once it is predicted to gain under 4 meV more in the first or 8 meV in the second, and that gain is counted. One that runs out of steps may have up to 50 meV left. The size correction (after Kumagai and Oba) uses a static permittivity of 11.4 to 11.6 by axis. Of two sites it is on the one that is lowest at a charge of +2, by 0.07 eV in PBEsol. Its other charges were started only there, and on another site its levels may differ.", "Only the nearest neighbours are listed, so longer bonds may be left out.", "The remaining notes are on the crystal's structure and ground state.", "The gap in r²SCAN+rVV10 is typically 20 to 30% too narrow, by our tests."], "caution": "Some of these results are doubtful; see the notes after them.", "structure": {"cell": {"a": 7.094, "b": 12.304, "c": 7.09, "beta": 109.35}, "sites": [["In", "4a", 0, 0.0862, 0], ["Al", "4a", 0.0007, 0.2534, 0.5007], ["Al", "4a", 0.0006, 0.4172, 1], ["As", "4a", 0.1075, 0.4178, 0.3675], ["As", "4a", 0.1329, 0.2605, 0.8693], ["As", "4a", 0.1367, 0.0926, 0.3901]], "relaxed_in": "r²SCAN+rVV10", "starting_structure": "a calculated one from the Alexandria database"}, "values": {"host_band_gap_eV": 2.04, "stable_charges": [2, 1, 0, -1], "transition_levels": [{"charges": "+2/+1", "above_valence_band_eV": 0.72, "below_conduction_band_eV": 1.32}, {"charges": "+1/0", "above_valence_band_eV": 1.12, "below_conduction_band_eV": 0.92}, {"charges": "0/-1", "above_valence_band_eV": 2.0, "below_conduction_band_eV": 0.04}]}, "ground_state": {"method": "r²SCAN+rVV10", "program": "our DFT code", "energy_above_hull_meV_per_atom": 3, "magnetic_order": "none"}, "notes_on_the_results": {"notes": ["VASP then ran HSE06 on five of the defect's structures and on the perfect cell, with the atoms held. Those are the states that were stable in r²SCAN or might become so, and the hybrid hasn't tested any other charge. The valence-band top is the perfect cell's highest level, moved by r²SCAN's step from its k-point to the true top, and the gap of 2.0 eV is HSE06's by our DFT code.", "As the Fermi level rises through the gap, the defect's charge goes from +2 to +1, then 0, then −1. (+2/+1) lies 0.72 eV above the valence-band top and 1.32 eV below the conduction-band bottom. (+1/0) lies 1.12 eV above the valence-band top and 0.92 eV below the conduction-band bottom. (0/−1) lies 2.00 eV above the valence-band top and 0.04 eV below the conduction-band bottom.", "Counting from the valence-band top, the study from r²SCAN+rVV10's energies, in the same gap, has (+2/+1) at 0.60 eV; (+1/0) at 1.04 eV; (0/−1) at 1.93 eV.", "At a charge of +2, it has 4 As at 2.46 to 2.50 Å, where Al had 4 As at 2.45 Å. At a charge of +1, with one unpaired electron and 81% of the atoms' spin on five As, it has 4 As at 2.51 to 2.56 Å, where Al had 4 As at 2.45 Å. At a charge of 0, it has 4 As at 2.56 to 2.64 Å, where Al had 4 As at 2.45 Å. At a charge of −1, with one unpaired electron and 44% of the atoms' spin on one As, it has 3 As at 2.48 to 2.59 Å, where Al had 4 As at 2.45 Å (of which 1 As is now 3.30 Å away), and lies 1.1 Å off the site.", "The level (0/−1) lies so near the conduction-band bottom that the charge −1 may not be stable."]}, "run_times": {"this_property": ["Our DFT code, r²SCAN single point, 2 runs (12 atoms): 22 s (36 k-points) and 24 s (135 k-points) on 4 vCPUs.", "Our DFT code, r²SCAN single point with band energies, 3 runs (12 atoms): from 26 s (4×4×4 k-mesh, bands at 4 k-points) to 30 s (36 k-points, bands at 64 k-points) on 4 vCPUs (Intel Xeon), summing to 83 s.", "Our DFT code, HSE06 single point with band energies (12 atoms, 36 k-points, bands at 2 k-points): 85 s on 16 vCPUs (AMD EPYC).", "Our DFT code, r²SCAN DFPT Γ-point phonons, permittivity and Born charges with their ground state (12 atoms, 60 k-points, 6×6×6 k-mesh for the density and further k-points of its own for the field's response): 10 min on 4 vCPUs (Intel Xeon 6975P-C).", "pydefect, finite-size charge corrections, 22 runs: 2 to 3 s each on 4 vCPUs, summing to 50 s.", "Its runs, timed or not, include those on the perfect crystal, and the semilocal search for the defect's structures."]}}